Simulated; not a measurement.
{"formula": "CsPb2CeCl8", "space_group": "P2/m", "property": "effective masses", "method": {"name": "r²SCAN+U without spin–orbit coupling or phonons, as the bare bands' conductivity masses, averaged over each edge's carriers at 300 K", "program": "The DFT code and BoltzTraP2 26.3.1"}, "notes": ["A carrier's mass is the harmonic mean over directions.", "The distance to the next band is the least at one k-point, among the states within 0.1 eV of the edge.", "A density-of-states mass is that of one band with both spins which would hold as many carriers.", "Spin–orbit coupling on its heavy atoms can change the masses markedly.", "The moments are held in their order, which a real crystal may have lost at 300 K. Another order, even of nearly the same energy, can halve or double a heavy mass.", "Values are capped at 50 mₑ. A heavier mass is only rough, and the interpolation's noise can make it far too light.", "These masses can depend strongly on the U, and with the same U two codes differed by a quarter in one of our tests. Real carriers in such a crystal may hop as small polarons, which are left out.", "Coordinates of k are in the reciprocal axes of the conventional cell.", "The remaining notes are on the crystal's structure and ground state.", "In our tests on UO₂, CeO₂ and CeF₃, the gap in r²SCAN+U was about 1 to 3 eV too narrow (against the measured gaps in Chen and Kaltsoyannis, J. Phys. Chem. C 126, 11426, 2022; Lukens et al., Chemical Science, 2023; and Itoh et al., Journal of Luminescence, 2009).", "With spin–orbit coupling a gap in r²SCAN+U is usually too narrow, so it needn't be nearer the real one than the gap without.", "r²SCAN+U can choose the wrong magnetic order, or give one to a crystal that really has none."], "caution": "Some of these results are doubtful; see the notes after them.", "structure": {"cell": {"a": 6.723, "b": 9.222, "c": 6.792, "beta": 90.73}, "sites": [["Cs", "1a", 0, 0, 0], ["Pb", "2l", 0.5, 0.2475, 0.5], ["Ce", "1b", 0, 0.5, 0], ["Cl", "2m", 0.2651, 0, 0.5879], ["Cl", "2n", 0.2463, 0.5, 0.6665], ["Cl", "4o", 0.2538, 0.2917, 0.1525]], "relaxed_in": "r²SCAN+U (U = 1 eV on Ce)", "starting_structure": "a calculated one from the Alexandria database"}, "values": {"electron_mass_mₑ": 18, "electron_masses_by_direction_mₑ": {"at 2° from [101]": 7.1, "at 2° from [10−1]": "over 50", "along b": "over 50"}, "electron_density_of_states_mass_mₑ": 11, "effective_density_of_conduction_states_at_300_K_per_cm3": 8.6e+20, "conduction_bottom_at": "zone-boundary point k = (0.5, 0.5, −0.5)", "distance_to_the_next_conduction_band_of_its_spin_eV": 0.0, "distance_to_the_conduction_bottom_of_the_other_spin_eV": 0.35, "hole_mass_mₑ": "over 50", "hole_masses_by_direction_mₑ": {"normal to the ab plane": "over 50", "along a": "over 50", "along b": "over 50"}, "hole_density_of_states_mass_mₑ": 20, "effective_density_of_valence_states_at_300_K_per_cm3": 2.2e+21, "valence_top_at": "zone-boundary point k = (0.5, 0, 0)", "distance_to_the_next_valence_band_of_its_spin_eV": 1.32, "distance_to_the_valence_top_of_the_other_spin_eV": 1.32}, "ground_state": {"method": "r²SCAN+U", "program": "dft", "energy_above_hull_meV_per_atom": 81, "magnetic_order": "ferromagnetic", "kind_of_order_is_decided_in_this_method": false}, "notes_on_the_results": {"notes": ["Electrons, whose edge lies at the zone-boundary point k = (0.5, 0.5, −0.5): 7.13 mₑ at 2° from [101], 51 at 2° from [10−1] and 340 along b, with a harmonic mean of 18.4. Their density-of-states mass, that of one band with both spins which would hold as many carriers as all their valleys do, is 10.5 mₑ. At the edge's own wavevector, the next band of its spin lies 0.06 eV higher. Among the states within 0.1 eV of the edge, that vertical distance falls to zero. The other spin's edge lies about 0.35 eV higher.", "The valence band comes within 0.02 eV of its top at the zone-boundary point k = (0.5, 0.5, −0.5) too.", "Holes, whose edge lies at the zone-boundary point k = (0.5, 0, 0): 7700 mₑ normal to the ab plane, 33000 along a and over 100000 along b, with a harmonic mean of 18000. Their band comes within 0.02 eV of that edge at the zone-boundary point k = (0.5, 0.5, −0.5), where the gap counts as direct. Their density-of-states mass, that of one band with both spins which would hold as many carriers as all their valleys do, is 20.0 mₑ. At the edge's own wavevector, the next band of its spin lies 1.32 eV lower. Among the states within 0.1 eV of the edge, that vertical distance is no smaller. The other spin's edge lies about 1.32 eV lower.", "HSE06 puts the conduction bottom at zone-boundary point k = (0.5, 0, 0), so the electrons' masses may differ from these.", "The gap of these bands, 2.10 eV, is well under HSE06's, 3.98, so their edges may be other states than the real ones, or have other shapes.", "The conduction band may be cerium's 4f, which r²SCAN misplaces.", "A check of the slopes at some points suggests that the interpolation makes the electrons about 11% too heavy.", "The remaining notes are on the crystal's structure and ground state.", "The magnetic order is undecided, since the lowest states are too close to rank with confidence."], "on_the_method": {"known_error": "We have no test on magnets or on bands as narrow as its electrons' and holes', whose masses depend strongly on the functional and the U, and whose real carriers often hop as small polarons."}}, "run_times": {"this_property": ["r²SCAN+U single point with band energies, 4 runs (12 atoms, 96 k-points, spin-polarised): from 31 s (bands at 188 k-points) to 2.2 min (bands at 320 k-points) on 16 vCPUs, summing to 5.7 min.", "BoltzTraP2, band interpolation and Boltzmann transport (12 atoms, 6 bands, 196 irreducible k-points): 2 s on 4 vCPUs (AMD EPYC).", "Together these used 91 vCPU-minutes."]}}